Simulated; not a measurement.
{"formula": "SrGe", "space_group": "Cmcm", "property": "orbital make-up of the electronic states", "method": {"name": "r²SCAN, with Löwdin's projections of the states", "program": "our DFT code", "known_error": "In our tests on 61 crystals, our DFT code and VASP agreed within 0.05 eV on a centre and 1 point on a share nine times in ten, but another choice of orbitals often changes a share by 10 to 60% of itself, and typically moves a centre by 0.1 eV, or by 0.3 for an early metal's d and 0.7 for a metal's p."}, "notes": ["Our DFT code projects the states on free atoms' orbitals, made orthogonal by Löwdin's method, and our own script averages over energy, so counts and shares are approximate.", "A shell's centre is the mean energy of the middle 80% of its filled states, over all its element's atoms, and its marks are the means around their 10% and 90% points. Its count includes its share of the bonds, so a formally empty shell has one too.", "Energies are from the Fermi level, and states are counted down to −17 eV. A shell may have gaps between its marks, so its centre is a mean and needn't be a level. Weight in a distant band can pull a mark far out, and the centre too.", "Densities of states are of both spins, and are converged to about 5%, except beside narrow peaks and in dips. Those at the Fermi level are averaged over about 0.1 eV, so beside a steep edge they take in its tail.", "The rest of the states lies in shells that aren't named, such as most elements' outer s, or in no orbital, as between the atoms. Most metals' empty p shells aren't projected on, so their neighbours' counts and shares take in part of that weight.", "The empty d shell of Sr is projected on for the shares, and not for the counts.", "The d shell of Sr is wide enough to take in part of the neighbours' states, so its weight at the Fermi level can be too high.", "The remaining notes are on the crystal's structure and ground state.", "A crystal with this formula and space group has been made, but this one began from another, predicted structure, and needn't have the same arrangement of atoms."], "values": {"filled_shells": {"Ge 4s": {"electrons_per_atom": 1.6, "centre_eV": -8.27, "lower_mark_eV": -10.2, "upper_mark_eV": -4.9}, "Ge 4p": {"electrons_per_atom": 3.5, "centre_eV": -2.17, "lower_mark_eV": -5.3, "upper_mark_eV": -0.9}}, "states_at_the_fermi_level_per_eV_per_atom": 0.37, "mean_states_per_eV_per_atom_in_ranges_from_the_fermi_level": {"−1.5 to 0 eV": 0.42, "−0.3 to 0 eV": 0.31, "0 to 0.3 eV": 0.43, "0 to 1.5 eV": 0.47}, "shares_at_the_fermi_level_percent": {"Sr 4d": 55, "Ge 4p": 33, "Ge 4s": 3, "the rest": 8}, "states_at_the_fermi_level_per_eV_per_atom_of_its_element": {"Sr 4d": 0.41, "Ge 4s": 0.026, "Ge 4p": 0.25}}, "structure": {"cell": {"a": 4.819, "b": 13.966, "c": 6.86}, "sites": [["Sr", "4c", 0, 0.0447, 0.25], ["Sr", "4c", 0, 0.7748, 0.25], ["Ge", "8f", 0, 0.4079, 0.0621]], "relaxed_in": "r²SCAN", "starting_structure": "a calculated one from the Alexandria database"}, "ground_state": {"method": "r²SCAN", "program": "our DFT code", "energy_above_hull_meV_per_atom": 18, "magnetic_order": "none"}, "notes_on_the_results": {"notes": ["Within 1.5 eV of the Fermi level the density of states, per eV and atom and averaged over about 0.1 eV, is highest (0.88) at −1.45 eV. It stays above half of that from −2.43 to −1.02 eV, which reaches beyond those 1.5 eV. Within 1.5 eV of the Fermi level it is lowest (0.24) at −0.50 eV.", "The remaining notes are on the crystal's structure and ground state.", "The crystal lies 18 meV per atom above another structure of this formula, a measured one (COD 2311053) in space group Cmcm too but with its atoms arranged differently."]}, "run_times": {"this_property": ["Our DFT code, r²SCAN single point with density of states, 2 runs (8 atoms, 320 k-points, 2,250-point k-mesh for the density of states): 40 to 70 s each on 16 vCPUs (Intel Xeon).", "Of these, the runs added for the analysis of the shells (methods run: r²SCAN) used 19 vCPU-minutes.", "Of these, the runs added for the analysis of the Fermi level (methods run: r²SCAN) used 11 vCPU-minutes.", "A calculation may also rest on runs that weren't added for it."]}}